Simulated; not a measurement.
{"formula": "Ba3Pt2O7", "space_group": "Cc", "property": "surface energy and work function", "of": {"face": "(0 1 0)", "termination": "BaO, with BaPt at 0.14 Å beneath it as cut"}, "method": {"name": "r²SCAN on a slab", "program": "dft", "known_error": "In our r²SCAN tests on four faces of Fe and Ni, work functions were 0.25 to 1.0 eV too low, and Fe's mean surface energy matched measurement; other magnets' are untested."}, "notes": ["The slab was started in the crystal's magnetic order, and no other was tried at the face.", "The surface stress is rough: in our test on one face of a metal, it went from 0.8 to 1.9 N/m with the mesh and the thickness.", "The moments are sizes, for each element's outermost atoms, however deep those lie. Each is within a sphere whose radius is about 0.4 of its atom's shortest bond, so a change in that bond at the face changes the value by that alone.", "The cut parts a slightly buckled plane of atoms, and a face that ends in the whole plane can have very different values.", "The cut breaks 20.3 Ba–O (2.57 to 3.07 Å) and 2.3 Pt–O (1.90 Å) bonds per nm², for the two new faces together.", "The slab is bare and stoichiometric. A learned potential (PET-OMat) chose its cut and starting positions, from which r²SCAN relaxed it. A reconstruction may have been missed, and no other thickness was tried.", "The values leave out spin–orbit coupling.", "The remaining notes are on the crystal's structure and ground state.", "Without a U, r²SCAN can turn an insulating oxide or halide with moments into a metal.", "The magnetic orders were compared without spin–orbit coupling, which is strong on Pt, and can change which is lowest.", "r²SCAN can give a metal moments that are too large, or that the real one lacks, and can choose the wrong order."], "caution": "Some of these results are doubtful; see the notes after them.", "structure": {"cell": {"a": 10.17, "b": 17.544, "c": 8.728, "beta": 90.67}, "sites": [["Ba", "4a", 0, 0.0033, 0], ["Ba", "4a", 0.0047, 0.3288, 1.0036], ["Ba", "4a", 0.1387, 0.4879, 0.7286], ["Ba", "4a", 0.1542, 0.1512, 0.2355], ["Ba", "4a", 0.162, 0.1674, 0.7481], ["Ba", "4a", 0.494, 0.1696, 0.9919], ["Pt", "4a", 0.2704, 0.333, 0.2457], ["Pt", "4a", 0.3359, 0.0137, 0.8549], ["Pt", "4a", 0.3331, 0.3326, 0.5843], ["Pt", "4a", 0.3371, 0.3365, 0.9067], ["O", "4a", 0.001, 0.1682, 0.9744], ["O", "4a", 0.0075, 0.4813, 0.4702], ["O", "4a", 0.0089, 0.1567, 0.5145], ["O", "4a", 0.1541, 0.0064, 0.7557], ["O", "4a", 0.1751, 0.3299, 0.7462], ["O", "4a", 0.2623, 0.0903, 0.9848], ["O", "4a", 0.2635, 0.4039, 0.4236], ["O", "4a", 0.2623, 0.4068, 0.0659], ["O", "4a", 0.2664, 0.2586, 0.4255], ["O", "4a", 0.2737, 0.2625, 0.0656], ["O", "4a", 0.3849, 0.0876, 0.3037], ["O", "4a", 0.3948, 0.4109, 0.7429], ["O", "4a", 0.3984, 0.0937, 0.7262], ["O", "4a", 0.4073, 0.2626, 0.7486]], "relaxed_in": "r²SCAN", "starting_structure": "a calculated one from the Materials Project", "slab": {"atoms": 96, "thickness_A": 17.5, "surface_cell": {"a": 8.73, "b": 10.17, "gamma": 89.3}}}, "values": {"surface_energy_J_per_m2": 0.73, "work_function_eV": 3.63, "tensile_surface_stress_averaged_over_directions_N_per_m": 0.7, "outer_atoms_move_out_from_slab_middle_A": {"O": -0.34, "Ba": -0.14}, "moment_within_spheres_of_topmost_atoms_μB": {"Pt": 0.82}, "their_moment_within_spheres_in_the_crystal_μB": {"Pt": 0.31}}, "ground_state": {"method": "r²SCAN", "program": "dft", "energy_above_hull_meV_per_atom": 85, "magnetic_order": "ferromagnetic", "kind_of_order_is_decided_in_this_method": false}, "notes_on_the_results": {"notes": ["Relaxing moves O atoms by up to 1.9 Å, so the values are of a face that has rearranged, and may no longer end as it was cut.", "Another cut of this face gives 0.76 J/m².", "The remaining notes are on the crystal's structure and ground state.", "The magnetic order is undecided, since the lowest states are too close to rank with confidence.", "The ground state's Fermi level lies about 0.5 eV below a gap of about 0.5 eV, with 4 holes between them for every 48 atoms."]}, "run_times": {"this_property": ["The learned potential PET-OMat, first guess at the structure, which DFT may not use (48 atoms): 12 s on 4 vCPUs (Intel Xeon).", "The learned potential PET-OMat, screening and relaxations of candidate slabs, 4 runs: from 1.9 min (at most 96 atoms, 1 face) to 6.4 min (at most 155 atoms, 6 faces) on 16 vCPUs, summing to 15 min.", "r²SCAN relaxation in a fixed cell, 2 runs (144 atoms, 15 k-points, spin-polarised, cell with vacuum, 8 steps): 19 to 22 min each on 32 vCPUs (Intel Xeon).", "r²SCAN relaxation in a fixed cell, 4 runs (96 atoms, 20 k-points, spin-polarised, cell with vacuum): from 12 min (9 steps) to 34 min (10 steps) on 16 vCPUs (Intel Xeon), summing to 91 min.", "r²SCAN single point, 4 runs (spin-polarised): from 7.2 min (48 atoms, 336 k-points) to 16 min (144 atoms, 28 k-points, cell with vacuum) on 32 vCPUs (Intel Xeon), summing to 50 min.", "r²SCAN single point, 4 runs (96 atoms, 42 k-points, spin-polarised, cell with vacuum): 15 to 24 min each on 16 vCPUs (Intel Xeon), summing to 76 min.", "r²SCAN single point (48 atoms, 364 k-points, spin-polarised): 24 s on one H100 GPU.", "Together these used 97 vCPU-hours and 24 s of an H100.", "These runs were for 6 cuts of its faces together."]}}